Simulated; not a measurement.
{"formula": "C10H14N2O3", "space_group": "P-1", "property": "band gap", "method": {"name": "HSE06, without phonons or spin–orbit coupling, but for the values that name the coupling", "program": "dft", "known_error": ""}, "notes": ["Coordinates of k are in the reciprocal axes of the conventional cell."], "values": {"band_gap_eV": 2.88, "gap_type": "direct", "valence_top_at": "zone-boundary point k = (0.5, 0.5, 0.5)", "conduction_bottom_at": "zone-boundary point k = (0.5, 0.5, 0.5)", "least_direct_gap_eV": 2.88, "band_gap_with_spin_orbit_eV": 2.88}, "structure": {"cell": {"a": 5.443, "b": 9.537, "c": 9.942, "alpha": 71.8, "beta": 85.56, "gamma": 82.93}, "sites": [["C", "2i", 0.0264, 0.0309, 0.2846], ["C", "2i", 0.0734, 0.7843, 0.9912], ["C", "2i", 0.1165, 0.2472, 0.0845], ["C", "2i", 0.1257, 0.6881, 0.139], ["C", "2i", 0.1589, 0.9957, 0.7921], ["C", "2i", 0.1615, 0.1486, 0.2235], ["C", "2i", 0.2059, 0.9041, 0.9297], ["C", "2i", 0.215, 0.6561, 0.5742], ["C", "2i", 0.3395, 0.6101, 0.7155], ["C", "2i", 0.4309, 0.4969, 0.287], ["H", "2i", 0.0347, 0.3687, 0.8105], ["H", "2i", 0.0627, 0.9567, 0.39], ["H", "2i", 0.0473, 0.7308, 0.5749], ["H", "2i", 0.1787, 0.7537, 0.2021], ["H", "2i", 0.1635, 0.5589, 0.551], ["H", "2i", 0.2125, 0.5561, 0.8016], ["H", "2i", 0.2883, 0.4907, 0.1004], ["H", "2i", 0.2805, 0.4408, 0.3532], ["H", "2i", 0.3065, 0.1696, 0.2813], ["H", "2i", 0.3465, 0.9286, 0.988], ["H", "2i", 0.3391, 0.7123, 0.4878], ["H", "2i", 0.3863, 0.7076, 0.7399], ["H", "2i", 0.4731, 0.585, 0.3272], ["H", "2i", 0.4852, 0.6194, 0.0774], ["O", "2i", 0.2395, 0.3595, 0.0289], ["O", "2i", 0.2628, 0.196, 0.6066], ["O", "2i", 0.4305, 0.1553, 0.8083], ["N", "2i", 0.2917, 0.1215, 0.7323], ["N", "2i", 0.3385, 0.5715, 0.1419]], "relaxed_in": "r²SCAN+rVV10", "starting_structure": "a measured one from the Crystallography Open Database"}, "ground_state": {"method": "r²SCAN+rVV10", "program": "dft", "energy_above_hull_meV_per_atom": 255, "band_gap_eV": 2.19, "magnetic_order": "none"}, "notes_on_the_results": {"notes": ["Spin–orbit coupling doesn't change the gap in r²SCAN on this structure, and so is taken not to change HSE06's."]}, "run_times": {"this_property": ["HSE06 single point with band energies (58 atoms, 24 k-points, bands at 4 k-points): 59 s on 32 vCPUs (Intel Xeon).", "r²SCAN single point, 2 runs (58 atoms): 7 s (24 k-points) and 20 s (96 k-points) on 16 vCPUs (AMD EPYC).", "r²SCAN single point with band energies, 2 runs (58 atoms, 24 k-points): 7 s (bands at 8 k-points) and 17 s (bands at 69 k-points) on 16 vCPUs (AMD EPYC).", "r²SCAN+SOC single point with band energies (58 atoms, 24 k-points, with a search for the band edges over many further k-points): 22 s on 16 vCPUs (AMD EPYC).", "Together these used 51 vCPU-minutes.", "Of these, the runs added for a study of the band edges with spin–orbit coupling (methods run: r²SCAN, r²SCAN+SOC) used 19 vCPU-minutes.", "A calculation may also rest on runs that weren't added for it."]}}